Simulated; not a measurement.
{"formula": "Ni2IrZnB", "space_group": "P4/mmm", "property": "Bader charges", "method": {"name": "r²SCAN, with Bader's analysis of the density", "program": "our DFT code", "known_error": "In our tests on over 100 crystals, our DFT code's and VASP's mean charges of an element differed by 0.01 e in the median, and by about 0.3 e at most, in perchlorates, where our DFT code's match a calculation with all the electrons."}, "notes": ["A Bader charge is not an oxidation state: in a salt it's usually smaller, and in an alloy it also counts how the atoms share the space.", "Our own script averages the atoms' charges, and gives any maximum of the density on a bond between two like atoms of a non-metal or metalloid to those atoms.", "Electrons between the atoms, as in an electride, count as an atom's unless the density has a maximum there.", "The values leave out spin–orbit coupling."], "values": {"mean_charges_e": {"Ni": 0.11, "Ir": -0.62, "Zn": 0.57, "B": -0.16}, "mean_basin_volumes_Å3": {"Ni": 11.3, "Ir": 18.0, "Zn": 11.6, "B": 6.2}}, "structure": {"cell": {"a": 3.814, "c": 4.004}, "sites": [["Ni", "2e", 0, 0.5, 0.5], ["Ir", "1a", 0, 0, 0], ["Zn", "1c", 0.5, 0.5, 0], ["B", "1b", 0, 0, 0.5]], "relaxed_in": "r²SCAN", "starting_structure": "a calculated one from the Alexandria database"}, "ground_state": {"method": "r²SCAN", "program": "our DFT code", "energy_above_hull_meV_per_atom": 111, "magnetic_order": "none"}, "run_times": {"this_property": ["Our DFT code, r²SCAN single point with Bader charges (5 atoms, 1,452 k-points): 26 s on 4 vCPUs (Intel Xeon)."]}}